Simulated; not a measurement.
{"material": "amorphous SiO₂/largely crystalline HfO₂ with an oxide layer of 50% Lu and 50% Nb, at 3.6×10¹⁴ cations/cm²", "family": "thinner and thicker dipole layers between amorphous silica and largely crystalline hafnia", "design": {"dopant": "Lu", "codopant": "Nb", "share": 50, "cations": 4}, "added_cations_1e14_per_cm2": {"Lu": 1.81, "Nb": 1.81}, "method": "Learned potentials made this structure. NEP89 quenched the two films, and PET-MAD relaxed them, and then, with every mass set to 25 u, melted the middle of the stack at 5000 K, held it at 3200 K for 4.5 ps, cooled it to 1400 K in 9 ps and then to 100 K, and relaxed it. r²SCAN at 500 eV (PAW, Γ point, dipole correction) then relaxed it for up to 12 steps, towards 0.12 eV/Å. Atoms tagged 0 stayed where the potentials put them, and those tagged 2 moved as one body. The undoped stacks' and crystalline oxides' values were calculated beforehand in the DFT code, with the same PAW files. A threshold shift is the vacuum step of a blank, which is the same stack with a layer of HfO₂, less this stack's. The blank's layer has as many cations as this one. What HSE06 adds to the blank is taken from a blank with eight. No cell was tested for whether bonds still join the silica to the hafnia.", "check_against_measurements": "At this dose the method failed its check. With La, Al and Y, mean shifts from the blank were 0.165 V off, where predicting no shift gives 0.166, though the three came out in the measured order. From the stack with no layer, which wasn't the check's zero, they were 0.05 V off. The measured values were interpolated or scaled from other doses, and the other elements and quantities are unchecked at this one. No measured shift was compared for Lu. No measured shift was compared for Nb.", "limits": "There is no silicon channel, gate metal or fixed charge, and the layer was put at the interface by hand. The potentials have no explicit long-range electrostatics. PET-MAD's energies favour large dipoles more than r²SCAN's do, so it probably exaggerates differences between layers. The slab's free faces can set its gap. The melt's height is fixed by an assumed volume for each oxide, which the added thickness mostly repeats.", "note": "This is one small glass. Its step scatters from glass to glass by 0.6 to 1.2 V, depending on the layer, so only the mean of many is a prediction. A state's shares are as the DFT code divides it among the atoms, and another division would give other shares.", "zero_of_the_shifts": "The blank only adds HfO₂ to HfO₂, which should shift nothing, yet its vacuum step lies 0.21 ± 0.05 V from that of the stack with no layer, for an unknown cause. So the zero of these shifts is unsure by about that much, and those from the blank were mostly more negative than the measured ones. This layer's mean shift is negative from the blank and positive from the stack with no layer, so the calculation doesn't show which way it moves a threshold.", "threshold_shift_of_all_cells_V": {"mean": -0.045, "standard_error": 0.076, "cells": 127, "mean_from_the_stack_with_no_layer": 0.175}, "r2SCAN": {"vacuum_step_hafnia_less_silica_eV": -2.018, "slab_gap_eV": 3.361, "highest_filled_state_shares": {"Si": 0.0, "O": 0.88, "Hf": 0.04, "Nb": 0.0, "Lu": 0.08}, "lowest_empty_state_shares": {"Si": 0.02, "O": 0.32, "Hf": 0.02, "Nb": 0.64, "Lu": 0.0}, "threshold_shift_V": 0.082, "largest_force_left_eV_per_angstrom": 0.084, "dopants": {"Lu": {"effective_coordination_number": 5.16, "oxygen_bond_angstrom": 2.184, "share_of_its_oxygens_on_Si": 0.44, "share_of_its_oxygens_on_Hf": 0.44}, "Nb": {"effective_coordination_number": 3.91, "oxygen_bond_angstrom": 1.89, "share_of_its_oxygens_on_Si": 0.56, "share_of_its_oxygens_on_Hf": 0.44}}, "Si_O_Si_bridges": 40, "oxygens_on_one_Si": 16, "O_O_bonds": 0}, "structure_from_the_learned_potentials": {"cell_angstrom": [10.5, 10.5, 28.0], "elements": "Si O O O O Si Si O O O Si O Si O O Si Si O Si Si O O O O O O O Si O O Si O O O O O O O Si O Si Si O O Si O Si O O O O Si O O O O Si O O O Si O O Si O O Si O O Si Si Si O Hf Hf O O O O O O O O Hf O Hf O O O O O Hf O Hf O Hf O O O O O Hf Hf O O Hf Hf O O O O O Hf Hf O O O O Hf Hf O O O O Hf Hf O O O O Hf Hf O O Hf Hf O Hf Hf O O O Hf O O Nb Nb O O O O O O Lu O Lu", "tags": "000001011011011100101010101100101100001101100101011011011110000110100100221222121111112221212121122121112212111222111122122112111222222112212211111111111111", "positions_angstrom": [[2.89, 8.423, 5.764], [7.888, 6.806, 6.112], [8.286, 2.009, 7.091], [9.665, 8.575, 5.616], [4.387, 8.602, 5.189], [0.106, 1.994, 14.967], [6.776, 9.222, 8.646], [4.05, 3.051, 9.952], [9.494, 5.788, 10.928], [8.072, 8.752, 7.782], [2.402, 8.716, 11.412], [2.484, 7.179, 12.075], [1.938, 3.24, 6.831], [7.264, 10.468, 9.49], [9.254, 3.524, 9.71], [8.665, 5.034, 9.754], [1.843, 8.073, 8.305], [3.144, 2.26, 6.352], [6.192, 7.099, 15.117], [1.388, 6.0, 6.306], [6.424, 2.13, 10.478], [4.971, 0.527, 5.599], [3.797, 9.419, 11.854], [1.742, 9.541, 5.407], [7.096, 5.394, 10.103], [8.966, 5.626, 8.301], [7.479, 7.286, 11.765], [8.834, 6.505, 12.239], [0.643, 9.047, 7.764], [0.4, 2.81, 6.527], [10.131, 2.176, 9.987], [2.182, 4.626, 6.068], [4.893, 6.296, 11.24], [9.213, 2.949, 14.993], [7.006, 9.18, 5.354], [5.868, 2.868, 6.043], [1.496, 6.551, 7.837], [10.315, 5.756, 6.008], [5.229, 7.643, 17.852], [6.238, 7.99, 9.621], [8.16, 8.385, 6.187], [7.461, 0.905, 10.798], [6.905, 0.127, 12.078], [10.125, 0.452, 6.136], [8.85, 5.644, 6.677], [1.151, 2.592, 10.569], [0.329, 9.528, 6.226], [2.231, 8.355, 9.828], [4.987, 1.571, 8.103], [9.059, 1.322, 10.915], [3.136, 5.089, 13.142], [9.874, 1.693, 7.108], [1.064, 9.399, 11.965], [5.099, 0.116, 14.623], [2.157, 7.042, 5.329], [5.355, 7.895, 16.263], [6.381, 6.746, 10.669], [2.555, 4.958, 10.619], [6.574, 6.756, 18.174], [5.635, 9.435, 7.519], [4.702, 1.822, 6.51], [6.578, 3.609, 8.405], [3.113, 8.473, 7.381], [3.39, 5.822, 11.727], [1.458, 2.84, 15.18], [1.97, 3.516, 8.416], [2.446, 3.482, 9.942], [10.328, 1.296, 8.593], [8.047, 4.34, 6.213], [5.491, 2.631, 9.254], [7.188, 3.207, 6.935], [5.518, 9.542, 5.905], [3.475, 2.227, 20.984], [10.474, 0.756, 22.377], [5.444, 9.674, 13.016], [6.971, 2.226, 20.988], [5.22, 4.714, 22.753], [5.226, 7.155, 22.804], [5.078, 2.896, 15.24], [5.227, 9.963, 22.75], [8.932, 6.099, 18.441], [3.289, 1.23, 16.919], [8.626, 3.546, 19.139], [3.341, 10.348, 18.562], [1.508, 6.142, 18.336], [0.015, 4.952, 18.762], [10.472, 4.754, 20.796], [10.469, 7.478, 20.991], [10.48, 10.005, 20.792], [10.416, 1.25, 16.469], [1.727, 9.96, 22.747], [5.184, 1.301, 16.184], [3.472, 4.755, 20.798], [1.912, 7.689, 16.963], [10.473, 2.229, 20.99], [7.088, 4.869, 18.637], [1.716, 8.864, 19.164], [3.473, 7.475, 20.994], [8.721, 4.714, 22.752], [5.25, 4.106, 19.013], [6.977, 7.474, 20.985], [1.751, 2.48, 17.236], [8.529, 7.804, 17.372], [1.765, 3.613, 19.18], [1.727, 1.902, 22.8], [3.476, 0.756, 22.375], [3.352, 4.937, 18.695], [8.719, 7.158, 22.811], [8.818, 9.382, 14.091], [7.09, 1.461, 17.0], [8.307, 5.286, 13.252], [3.479, 10.0, 20.793], [6.973, 6.008, 22.38], [8.721, 3.344, 21.279], [7.807, 6.858, 15.607], [5.214, 8.794, 19.02], [10.427, 8.532, 17.22], [5.747, 5.576, 14.963], [6.972, 0.758, 22.379], [8.722, 8.594, 21.276], [7.308, 9.301, 17.107], [1.72, 4.71, 22.752], [8.727, 9.967, 22.744], [5.189, 0.748, 18.468], [8.82, 2.392, 17.297], [1.722, 8.591, 21.276], [1.091, 8.405, 14.856], [1.52, 0.911, 18.66], [10.159, 5.584, 15.283], [5.221, 1.907, 22.806], [5.222, 3.346, 21.278], [5.226, 8.592, 21.277], [1.717, 7.152, 22.806], [6.974, 10.004, 20.795], [10.468, 6.006, 22.382], [7.049, 10.469, 18.623], [7.696, 4.206, 16.774], [1.724, 3.344, 21.276], [3.47, 6.006, 22.383], [8.932, 0.897, 18.708], [8.721, 1.907, 22.806], [6.974, 4.752, 20.797], [0.027, 10.017, 18.698], [3.198, 9.131, 17.044], [5.961, 7.971, 13.791], [10.492, 9.427, 13.667], [8.546, 4.89, 15.082], [3.912, 6.731, 18.047], [10.485, 3.664, 17.311], [10.028, 7.316, 12.932], [8.721, 8.853, 19.196], [2.518, 6.342, 15.63], [3.141, 3.963, 17.028], [1.31, 6.429, 13.939], [0.224, 0.862, 13.848], [3.926, 4.583, 15.075]]}, "structure_after_r2SCAN": {"cell_angstrom": [10.5, 10.5, 28.0], "elements": "Si O O O O Si Si O O O Si O Si O O Si Si O Si Si O O O O O O O Si O O Si O O O O O O O Si O Si Si O O Si O Si O O O O Si O O O O Si O O O Si O O Si O O Si O O Si Si Si O Hf Hf O O O O O O O O Hf O Hf O O O O O Hf O Hf O Hf O O O O O Hf Hf O O Hf Hf O O O O O Hf Hf O O O O Hf Hf O O O O Hf Hf O O O O Hf Hf O O Hf Hf O Hf Hf O O O Hf O O Nb Nb O O O O O O Lu O Lu", "tags": "000001011011011100101010101100101100001101100101011011011110000110100100221222121111112221212121122121112212111222111122122112111222222112212211111111111111", "positions_angstrom": [[2.89, 8.423, 5.764], [7.888, 6.806, 6.112], [8.286, 2.009, 7.091], [9.665, 8.575, 5.616], [4.387, 8.602, 5.189], [0.217, 2.065, 14.994], [6.776, 9.222, 8.646], [4.064, 3.046, 9.948], [9.574, 5.808, 10.91], [8.072, 8.752, 7.782], [2.461, 8.736, 11.391], [2.547, 7.197, 12.047], [1.938, 3.24, 6.831], [7.262, 10.475, 9.485], [9.289, 3.532, 9.707], [8.716, 5.043, 9.761], [1.843, 8.073, 8.305], [3.144, 2.26, 6.352], [6.351, 7.222, 15.111], [1.388, 6.0, 6.306], [6.441, 2.135, 10.473], [4.971, 0.527, 5.599], [3.861, 9.431, 11.824], [1.742, 9.541, 5.407], [7.152, 5.389, 10.135], [8.966, 5.626, 8.301], [7.573, 7.327, 11.726], [8.933, 6.56, 12.209], [0.643, 9.047, 7.764], [0.4, 2.81, 6.527], [10.155, 2.18, 9.982], [2.182, 4.626, 6.068], [4.958, 6.299, 11.234], [9.339, 3.047, 15.006], [7.006, 9.18, 5.354], [5.868, 2.868, 6.043], [1.496, 6.551, 7.837], [10.315, 5.756, 6.008], [5.38, 7.833, 17.837], [6.259, 7.984, 9.616], [8.16, 8.385, 6.187], [7.487, 0.916, 10.783], [6.959, 0.156, 12.084], [10.125, 0.452, 6.136], [8.85, 5.644, 6.677], [1.174, 2.594, 10.569], [0.329, 9.528, 6.226], [2.251, 8.37, 9.818], [4.987, 1.571, 8.103], [9.083, 1.33, 10.907], [3.235, 5.127, 13.131], [9.874, 1.693, 7.108], [1.147, 9.457, 11.957], [5.148, 0.192, 14.587], [2.157, 7.042, 5.329], [5.503, 8.024, 16.24], [6.448, 6.757, 10.669], [2.598, 4.964, 10.612], [6.73, 6.966, 18.181], [5.635, 9.435, 7.519], [4.702, 1.822, 6.51], [6.578, 3.609, 8.405], [3.113, 8.473, 7.381], [3.452, 5.84, 11.699], [1.568, 2.928, 15.172], [1.97, 3.516, 8.416], [2.466, 3.483, 9.938], [10.328, 1.296, 8.593], [8.047, 4.34, 6.213], [5.503, 2.627, 9.249], [7.188, 3.207, 6.935], [5.518, 9.542, 5.905], [3.627, 2.491, 20.965], [10.626, 1.02, 22.358], [5.492, 9.728, 12.998], [7.122, 2.49, 20.97], [5.371, 4.978, 22.735], [5.377, 7.419, 22.786], [5.264, 2.986, 15.2], [5.378, 10.227, 22.732], [9.092, 6.299, 18.408], [3.446, 1.392, 16.892], [8.785, 3.776, 19.133], [3.484, 10.532, 18.533], [1.645, 6.325, 18.256], [0.164, 5.137, 18.731], [10.623, 5.018, 20.778], [10.621, 7.742, 20.973], [10.631, 10.269, 20.774], [10.536, 1.362, 16.512], [1.879, 10.224, 22.729], [5.336, 1.389, 16.14], [3.624, 5.019, 20.78], [2.057, 7.855, 16.888], [10.624, 2.493, 20.972], [7.24, 5.084, 18.628], [1.856, 9.099, 19.155], [3.624, 7.739, 20.976], [8.872, 4.978, 22.734], [5.404, 4.314, 19.014], [7.129, 7.738, 20.967], [1.916, 2.655, 17.22], [8.681, 8.0, 17.347], [1.919, 3.84, 19.162], [1.878, 2.166, 22.782], [3.627, 1.02, 22.357], [3.51, 5.128, 18.666], [8.87, 7.422, 22.793], [8.934, 9.446, 14.121], [7.24, 1.618, 16.979], [8.408, 5.361, 13.242], [3.63, 10.264, 20.775], [7.125, 6.272, 22.362], [8.873, 3.608, 21.26], [7.954, 7.011, 15.604], [5.353, 8.991, 18.996], [10.578, 8.726, 17.203], [5.938, 5.682, 14.983], [7.123, 1.022, 22.361], [8.874, 8.858, 21.258], [7.428, 9.477, 17.091], [1.872, 4.974, 22.734], [8.878, 10.231, 22.726], [5.334, 0.934, 18.444], [8.954, 2.564, 17.309], [1.874, 8.855, 21.258], [1.211, 8.464, 14.849], [1.678, 1.128, 18.648], [10.259, 5.692, 15.265], [5.372, 2.171, 22.788], [5.373, 3.61, 21.26], [5.377, 8.856, 21.259], [1.868, 7.417, 22.788], [7.125, 10.268, 20.777], [10.62, 6.27, 22.364], [7.201, 10.662, 18.602], [7.83, 4.368, 16.782], [1.875, 3.608, 21.258], [3.621, 6.27, 22.365], [9.07, 1.114, 18.736], [8.872, 2.171, 22.787], [7.126, 5.016, 20.779], [0.174, 10.239, 18.659], [3.348, 9.292, 17.023], [6.087, 8.048, 13.762], [10.595, 9.478, 13.665], [8.646, 4.992, 15.07], [4.068, 6.919, 18.051], [10.637, 3.815, 17.308], [10.129, 7.374, 12.902], [8.871, 9.073, 19.166], [2.692, 6.461, 15.595], [3.326, 4.116, 17.011], [1.425, 6.474, 13.938], [0.341, 0.903, 13.901], [4.104, 4.685, 15.051]]}, "run_times": ["melt and quench of 2 cells with the learned potential PET-MAD, 64 runs (156 atoms): 2,317 to 8,830 s each on 4 vCPUs (AMD EPYC, Intel Xeon).", "r²SCAN relaxation, 128 runs (156 atoms): 82 to 700 s each on 16 vCPUs (AMD EPYC, Intel Xeon).", "HSE06 single point, 4 runs (156 atoms): 394 to 645 s each on 16 vCPUs (AMD EPYC, Intel Xeon)."]}